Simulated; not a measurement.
{"formula": "SnSe3", "space_group": "P2_1/m", "property": "phonon spectrum", "method": {"name": "harmonic phonons by finite displacements in r²SCAN+rVV10", "program": "The DFT code for the forces and phonopy 4.13 for the interpolation, with our own scripts for the force constants and sums", "known_error": "In our tests on crystals that r²SCAN makes metals without moments, the entropy at 298 K was typically 2% from the measured one and at worst 13% too low (13 crystals), the highest optical frequency at Γ, without any longitudinal shift, typically 4% and at worst 14% (14), and the zone's boundary wasn't tested."}, "notes": ["The force constants are from frozen waves at 8 distinct wavevectors, on a superlattice that is at least 8 Å across. The softest waves were calculated again with more k-points.", "The electrons are smeared by 0.15 eV, which weakens any anomaly that comes from the Fermi surface.", "The sums over the modes are given whether or not the crystal survives to each temperature, and leave out anharmonicity, thermal expansion and the electrons' part.", "The k-points can move a metal's low modes far: in our tests a denser mesh raised one by half in one metal, and made a large imaginary one real in another.", "An instability that the Fermi surface causes between the calculated wavevectors could be missed, as could a weak one to a uniform strain.", "The Debye temperature is that of a Debye spectrum with the same mean frequency, and can lie far from the usual one, which rests on the sound waves.", "The dispersion's lines are in the reciprocal axes of the conventional cell, and run from Γ up to the wave that doubles the primitive cell. A point with * is interpolated, which is least sure for the lowest branches, and can make a real mode imaginary. On a superlattice under 10 Å across, a low mode with * can be off by half or more, as one was in our test of HfVGe.", "Wavevectors q are in the reciprocal axes of the conventional cell.", "The values leave out spin–orbit coupling."], "caution": "Some of these results are doubtful; see the notes after them.", "values": {"has_imaginary_modes": false, "highest_frequency_cm-1": 343, "optical_frequencies_at_gamma_cm-1": [39, 43, 46, 61, 64, 67, 79, 80, 87, 103, 103, 104, 112, 116, 120, 121, 150, 160, 161, 332, 335], "frequencies_at_zone_boundary_cm-1": {"q = (0, 0, 1/2)": [15, 23, 31, 36, 39, 45, 48, 55, 70, 79, 87, 87, 102, 102, 105, 114, 115, 120, 124, 151, 160, 167, 334, 334], "q = (1/2, 0, 1/2)": [24, 31, 45, 48, 52, 57, 60, 66, 83, 88, 95, 106, 109, 110, 117, 119, 120, 139, 144, 144, 172, 174, 328, 343], "q = (1/2, 0, 0)": [36, 38, 40, 45, 46, 49, 54, 71, 82, 88, 91, 97, 109, 113, 119, 120, 126, 137, 143, 157, 171, 174, 330, 341], "q = (1/2, 1/2, 0)": [40, 40, 52, 52, 64, 64, 74, 74, 88, 88, 104, 104, 113, 113, 124, 124, 135, 135, 146, 146, 164, 164, 332, 332], "q = (0, 1/2, 1/2)": [41, 41, 54, 54, 56, 56, 62, 62, 75, 75, 98, 98, 104, 104, 112, 112, 122, 122, 136, 136, 149, 149, 333, 333], "q = (0, 1/2, 0)": [42, 42, 55, 55, 58, 58, 62, 62, 84, 84, 94, 94, 102, 102, 108, 108, 120, 120, 138, 138, 148, 148, 333, 333], "q = (1/2, 1/2, 1/2)": [42, 42, 52, 52, 64, 64, 75, 75, 94, 94, 101, 101, 110, 110, 121, 121, 136, 136, 143, 143, 164, 164, 332, 332]}, "dispersion_cm-1": {"(ζ, 0, 0)": {"ζ = 0": [0, 0, 0, 39, 43, 46, 61, 64, 67, 79, 80, 87, 103, 103, 104, 112, 116, 120, 121, 150, 160, 161, 332, 335], "ζ = 1/8*": [14, 14, 24, 39, 43, 51, 60, 62, 68, 80, 85, 97, 101, 105, 111, 113, 117, 120, 122, 149, 160, 163, 332, 336], "ζ = 1/4*": [26, 27, 34, 40, 46, 52, 56, 68, 72, 81, 93, 97, 107, 112, 116, 118, 119, 124, 130, 148, 164, 167, 331, 338], "ζ = 3/8*": [34, 36, 37, 44, 46, 52, 53, 70, 82, 83, 93, 97, 108, 113, 118, 119, 125, 135, 139, 153, 169, 172, 330, 340], "ζ = 1/2": [36, 38, 40, 45, 46, 49, 54, 71, 82, 88, 91, 97, 109, 113, 119, 120, 126, 137, 143, 157, 171, 174, 330, 341]}, "(0, ζ, 0)": {"ζ = 0": [0, 0, 0, 39, 43, 46, 61, 64, 67, 79, 80, 87, 103, 103, 104, 112, 116, 120, 121, 150, 160, 161, 332, 335], "ζ = 1/8*": [16, 17, 29, 44, 45, 49, 56, 66, 70, 78, 85, 89, 103, 105, 105, 112, 117, 117, 125, 148, 157, 158, 332, 335], "ζ = 1/4*": [33, 34, 41, 44, 50, 53, 61, 67, 75, 81, 90, 95, 102, 107, 107, 109, 117, 123, 129, 144, 149, 151, 332, 334], "ζ = 3/8*": [37, 45, 47, 49, 55, 56, 63, 69, 76, 89, 90, 98, 100, 104, 107, 109, 119, 126, 134, 139, 146, 148, 332, 333], "ζ = 1/2": [42, 42, 55, 55, 58, 58, 62, 62, 84, 84, 94, 94, 102, 102, 108, 108, 120, 120, 138, 138, 148, 148, 333, 333]}, "(0, 0, ζ)": {"ζ = 0": [0, 0, 0, 39, 43, 46, 61, 64, 67, 79, 80, 87, 103, 103, 104, 112, 116, 120, 121, 150, 160, 161, 332, 335], "ζ = 1/8*": [2, 10, 13, 38, 41, 49, 59, 59, 69, 80, 80, 87, 102, 104, 104, 112, 116, 120, 122, 150, 160, 162, 332, 335], "ζ = 1/4*": [7, 19, 24, 36, 37, 50, 55, 55, 71, 80, 82, 87, 101, 104, 104, 113, 115, 121, 123, 151, 160, 164, 333, 335], "ζ = 3/8*": [12, 23, 32, 35, 36, 48, 50, 55, 70, 79, 85, 87, 101, 103, 105, 114, 115, 121, 124, 151, 160, 166, 334, 335], "ζ = 1/2": [15, 23, 31, 36, 39, 45, 48, 55, 70, 79, 87, 87, 102, 102, 105, 114, 115, 120, 124, 151, 160, 167, 334, 334]}}, "density_of_states": {"bin_width_cm-1": 20, "percent_of_modes": [1, 8, 17, 10, 12, 19, 13, 9, 4, 0, 0, 0, 0, 0, 0, 0, 8, 0]}, "mean_frequency_cm-1": 114, "mean_frequency_by_element_cm-1": {"Sn": 91, "Se": 121}, "debye_temperature_of_the_mean_frequency_K": 218, "widest_gap_cm-1": 154, "branch_groups": [{"branches": 22, "range_cm-1": [0, 174], "kinetic_energy_percent": {"Se": 73, "Sn": 27}}, {"branches": 2, "range_cm-1": [328, 343], "kinetic_energy_percent": {"Se": 100}}], "zero_point_energy_meV_per_atom": 21.1, "vibrational_free_energy_meV_per_atom": {"50 K": 19, "100 K": 12, "200 K": -18, "298 K": -59, "600 K": -230, "1000 K": -516}, "vibrational_entropy_J_per_K_mol_atoms": {"50 K": 8.9, "100 K": 20.5, "200 K": 35.5, "298 K": 45.0, "600 K": 62.1, "1000 K": 74.8}, "isochoric_heat_capacity_J_per_K_mol_atoms": {"50 K": 13.1, "100 K": 19.8, "200 K": 23.2, "298 K": 24.1, "600 K": 24.7, "1000 K": 24.9}, "isochoric_specific_heat_at_298_K_J_per_g_K": 0.271, "mean_on_site_force_constant_N_per_m": {"Sn": 69, "Se": 101}, "rms_displacement_along_one_axis_at_298_K_Å": {"Sn": 0.127, "Se": 0.145}, "rms_displacement_along_one_axis_at_0_K_Å": {"Sn": 0.044, "Se": 0.051}, "rms_displacement_by_axis_at_298_K_Å": {"Sn": {"a": 0.122, "b": 0.117, "c": 0.141}, "Se": {"a": 0.139, "b": 0.144, "c": 0.145}}}, "structure": {"cell": {"a": 5.82, "b": 4.111, "c": 9.553, "beta": 107.5}, "sites": [["Sn", "2e", 0.2105, 0.25, 0.402], ["Se", "2e", 0.689, 0.25, 0.3891], ["Se", "2e", 0.7128, 0.25, 0.95], ["Se", "2e", 0.9953, 0.25, 0.8378]], "relaxed_in": "r²SCAN+rVV10", "starting_structure": "a calculated one from the Alexandria database"}, "ground_state": {"method": "r²SCAN+rVV10", "program": "dft", "energy_above_hull_meV_per_atom": 153, "magnetic_order": "none"}, "notes_on_the_results": {"notes": ["The zone's boundary is listed only where a wave doubles the cell. The softest mode there has 53% of its kinetic energy on Sn and 47% on Se, and moves the atoms mostly along a. Sn moves furthest.", "The displacements are rough, since they rest on long waves that slide layers, chains or molecules past one another.", "It's calculated as a metal, without LO–TO splitting, so if the real crystal has a gap, the top of each band of modes may be too low."]}, "run_times": {"this_property": ["r²SCAN+rVV10 single point, 82 runs: from 15 s (8 atoms, 480 k-points) to 4.1 min (16 atoms, 240 k-points) on 16 vCPUs, summing to 88 min.", "phonopy, phonon spectrum and thermal properties from given force constants (8 atoms): 2 s on 4 vCPUs (AMD EPYC).", "phonopy, phonon density of states from given force constants (8 atoms): 2 s on 4 vCPUs (AMD EPYC).", "phonopy, phonon dispersion from given force constants (8 atoms): 2 s on 4 vCPUs (AMD EPYC).", "Together these used 24 vCPU-hours."]}}